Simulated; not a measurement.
{"fragment": "N(CH3)2", "formula": "C2H6N", "covered_by": "Al*, 13 in the cell, or 14.3 a nm²", "face": "CoAl(110)", "about": "Part of a network of reactions for the thermal atomic layer deposition of CoAl on itself. The slab was cut from the crystal at rev-vdW-DF2's lattice (a = 2.839 Å), and is 6.2 Å thick, with its lowest 50% of atoms held and Al and Co outermost. It's the face that NiAl and RhAl have lowest in rev-vdW-DF2, and its surface energy is 5% above that of CoAl's own lowest, (210), at the middle of the film's range of chemical potentials. In rev-vdW-DF2's tests of this slab with Cl, CO and an adatom, a finer k-mesh than the energies' moved an energy of adsorption by up to 0.02 eV (0.8%), a wider cell (where the site was the same) by 0.006 eV (0.3%), and more held layers by 0.04 eV (1.9%), where the percentages are of those energies' mean size. The clean slab has no moment in rev-vdW-DF2, but r²SCAN+rVV10 has a magnetic state that is 41 meV an atom lower, which isn't used.", "method": "Plane-wave PAW DFT in our DFT code. rev-vdW-DF2 made the structures and vibrations, from starts that learned potentials proposed, and r²SCAN+rVV10, optB88-vdW and RPBE are single points on those structures. optB88-vdW is close kin to rev-vdW-DF2, so their agreement shows little. RPBE has no dispersion, so it binds large fragments too weakly, to the slab and to each other. A star marks what is adsorbed. Energies are electronic, with no zero-point energy unless they say so. PET-MAD ran with D3 dispersion. The slab is Al32Co32, with its lowest 32 atoms held, in a cell of 0.91 nm² by 25 Å, with a dipole correction. Its k-mesh is 2×2 shifted for structures and 3×3 shifted for energies, which are extrapolated from a Gaussian smearing of 0.2 eV. Each energy had a search for lower electronic states. rev-vdW-DF2's also tested for a magnet, and the other methods have spin only where it found one. In a bond or a structure the slab's atoms are marked (s) and the layer's (l), and z is from the slab's highest atom under the layer alone. Atoms count as bonded within 1.22 times the sum of their covalent radii plus 0.1 Å, and hollows of different stacking aren't told apart. Wavenumbers are with the slab held still, so by the reduced mass the stretch of a bond to one of its atoms is too low, by up to about half where that atom is much the lighter. The layer is held still too, so the stretch of a heavy atom's bond to one of its light atoms can be several times too low. The layer serves as the surface. Its atoms stay near their places in the lowest arrangement found in which all touch the slab, and none of the slab's moves by over about 1.8 Å. Each energy is taken against that layer alone. Whatever the equation names is added to the whole layer. Whether such a layer would form, or last at a process's temperature, isn't tested here.", "the_layer_alone_in_rev-vdW-DF2": {"copies_by_their_bonds": {"Al to 2 Al and 2 Co": 8, "Al to 2 Al": 3, "no bond to the slab": 2}, "contacts_of_bonding_length_between_copies": {"Al–Al": 30}}, "known_errors": ["Against 9 binding energies of H, O and small molecules on Ru, Rh and Ir, derived from measurements, the mean absolute error was 0.33 eV (29% of the mean size) in rev-vdW-DF2, 0.49 (43%) in r²SCAN+rVV10, 0.33 (29%) in optB88-vdW and 0.29 (25%) in RPBE. In rev-vdW-DF2, all of them were too strong. RPBE's error is mostly that of NH₃ and two alkanes, which it binds too weakly or not at all. In rev-vdW-DF2, 7 differences between them of over 0.2 eV (0.61 on average) were 25% off, and 100% had the right sign. So rev-vdW-DF2 missed our pass mark (0.2 eV and 25%, with differences under 50% off and 85% right in sign). Trends between faces are barely tested. No measured case had a halogen, a precursor or a large ligand, or was on Mo or a compound.", "That check is of clean faces. Among spectators only two values were checked, water's binding among O on Ru and CO's barrier to burning among O on Rh (with 0.44 of a layer, against the measured 0.5), and the mean absolute error was 0.18 eV (20% of the mean size) in rev-vdW-DF2, 0.33 (37%) in r²SCAN+rVV10, 0.18 (21%) in optB88-vdW and 0.27 (30%) in RPBE. These are too few for a pass.", "A lower arrangement may exist. A fragment that is no step's reactant has seldom had such a start.", "Of 161 random states and tops on covered faces, a search twice as long from another seed found one lower by over 0.1 eV for 29 (18%), by 1.12 eV at most, and only a higher one for 25. It found one for 1 of the 2 that had none.", "In 14 random cases with no spin in the narrower cells, VASP's r²SCAN+rVV10 gave the saddles' heights over their two ends within 0.008 eV of this program's on average (1.0% of their mean size), and 0.04 eV at worst."], "search": "The learned potential PET-MAD relaxed 112 starts, and then 64 changes to the lowest. Another learned potential relaxed the lowest again, with more starts. DFT relaxed 4 of the proposed structures.", "reaction": "2 CH4(g) + NH3(g) → N(CH3)2* + 2.5 H2(g)", "its_energy_eV": {"covered": {"rev-vdW-DF2": 0.41, "r²SCAN+rVV10": 0.63, "optB88-vdW": 0.27, "RPBE": 1.29, "range": "1.02 eV, 157% of their mean size (0.36 eV without RPBE)", "signs": "agree"}, "clean": {"rev-vdW-DF2": 1.2, "r²SCAN+rVV10": 1.28, "optB88-vdW": 1.16, "RPBE": 2.47}}, "rise_from_the_clean_face_eV": {"rev-vdW-DF2": -0.79, "r²SCAN+rVV10": -0.65, "optB88-vdW": -0.89, "RPBE": -1.18, "range": "0.53 eV, 60% of their mean size (0.24 eV without RPBE)", "signs": "agree"}, "in_rev-vdW-DF2": {"bonded": "N to 2 Al", "bonded_on_the_clean_face": "N to 1 Al and 1 Co; H to 1 Co", "bonds_to_the_slab_Å": {"N5–Al(l)": [2.01, 2.06]}, "own_bonds_Å": {"C1–H2": 1.1, "C1–H3": 1.1, "C1–H4": 1.1, "C1–N5": 1.48, "N5–C6": 1.48, "C6–H7": 1.1, "C6–H8": 1.1, "C6–H9": 1.1}, "bader_charge_e": -0.87, "bader_charges_e": {"C1": 0.3, "H2": -0.0, "H3": 0.0, "H4": 0.01, "N5": -1.49, "C6": 0.3, "H7": 0.0, "H8": -0.0, "H9": 0.01}, "work_function_eV": {"the_layer_alone": 4.09, "with_it": 3.52}, "wavenumbers_cm-1": "84 116 140 240 244 246 254 375 462 884 1018 1080 1102 1139 1202 1385 1409 1424 1440 1440 1455 2895 2898 2948 2954 2988 2989", "structure_Å": "C1 0.00 0.00 5.64; H2 -0.49 -0.75 6.28; H3 0.52 0.72 6.28; H4 0.74 -0.51 5.01; N5 -1.00 0.68 4.79; C6 -1.97 1.40 5.64; H7 -1.46 2.13 6.28; H8 -2.52 0.69 6.28; H9 -2.70 1.93 5.01; Al(l) -0.27 1.71 3.21; Al(l) -1.81 -0.46 3.28"}, "run_times": ["a search for a fragment's layers with the learned potential PET-MAD (84 atoms): 1,540 s on 16 vCPUs (AMD EPYC).", "anneals by molecular dynamics, and relaxations with a learned potential, and not DFT (77 atoms): 107 s on one shared H100.", "relaxations with a learned potential, and not DFT, 2 runs (77 to 86 atoms): 1 to 8 s each on one shared H100.", "rev-vdW-DF2 relaxation of a slab in our DFT code, 9 runs (77 to 86 atoms): 40 to 190 s each on 16 vCPUs (AMD EPYC, Intel Xeon).", "rev-vdW-DF2 single point on a slab in our DFT code, with a search for lower electronic states, 4 runs (77 to 86 atoms): 25 to 657 s each on 16 vCPUs (AMD EPYC, Intel Xeon).", "a search for a fragment's poses with the learned potential PET-MAD (86 atoms): 619 s on 16 vCPUs (AMD EPYC).", "r²SCAN+rVV10 single point on a slab in our DFT code, with a search for lower electronic states, 2 runs (77 to 86 atoms): 101 to 115 s each on 16 vCPUs (AMD EPYC).", "optB88-vdW single point on a slab in our DFT code, with a search for lower electronic states, 2 runs (77 to 86 atoms): 29 to 33 s each on 16 vCPUs (AMD EPYC).", "RPBE single point on a slab in our DFT code, with a search for lower electronic states, 2 runs (77 to 86 atoms): 25 to 29 s each on 16 vCPUs (AMD EPYC).", "rev-vdW-DF2 force constants of an adsorbate by finite differences in our DFT code, 2 runs (86 atoms): 293 to 308 s each on 16 vCPUs (AMD EPYC)."]}